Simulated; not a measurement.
{"series": "Se in place of P at the dislocations of BP", "what_changes": "the dislocation", "about": "These values are gathered from the members' own records, and the series may have further members that aren't given here. A pair of members is compared in the methods that have both. The methods disagree on it if two put it in opposite orders, each by more than any stated margin, and it's otherwise too close to tell if one is within that margin. Signs are counted likewise. A percentage is null where the mean size is within the margin. Agreement between methods doesn't show that they're right.", "quantities": [{"quantity": "the binding energy at the best place found, with the Fermi level at mid-gap unless a note says otherwise, in eV (positive for attraction)", "methods_and_checks": ["Plane-wave PAW DFT, on periodic arrays of dislocations 1 to 4 nm apart. r²SCAN relaxed the structures, and the other methods are single points. This kind of calculation missed its small check against measurements. In Si, r²SCAN binds neutral O 44% and neutral B 90% more strongly than measured, and neutral Au 53% more weakly, though measurements average over sites. A weaker check of sites, mostly against images of nitride alloys, passed with 9 of 10: in eight cases in GaN, AlN and diamond (four from one experiment) r²SCAN puts the solute on the observed side of the core, as its size alone would, and in GaN it picks the dislocation that gathers more Al, but not the one that gathers more Mg. Binding energies in other hosts, and the charge levels, are unchecked."], "members": [{"member": "30° Shockley partial (B core)", "note": "Its charge is +1 at the core and +1 in the perfect crystal. Its record lists doubts.", "r²SCAN": 0.71, "HSE06": 0.71, "dielectric-dependent r²SCAN hybrid": 0.72}, {"member": "30° Shockley partial (P core)", "note": "Its charge is −1 at the core and +1 in the perfect crystal. Its record lists doubts.", "r²SCAN": 0.7}]}]}